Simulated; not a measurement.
{"title": "H(g) + NH₂* → NH* + H₂(g), at a surface C atom on otherwise H-covered diamond(110)", "sort": "abstraction by a radical", "process": "epitaxy on diamond from the vapour, or its doping, pretreatment or contamination", "equation": "H(g) + NH₂* → NH* + H₂(g)", "surface": "H-covered diamond(110): unreconstructed. Each dangling bond bears H, except at the reacting site. The site is two bonded surface atoms (C and C), of which the first bears NH₂ and the second H. The step takes place at the first of those two atoms. In the equation, * marks a group on the surface.", "molecules": ["atomic hydrogen"], "series": [{"series": "abstraction by a radical, as the reaction changes (crystal: diamond; face: (110); cover of the other sites: H; other atom's group: H; at a surface C atom)", "what_changes": "the reaction", "here": "H(g) + NH₂* → NH* + H₂(g)"}, {"series": "abstraction by a radical, as the face changes (reaction: H(g) + NH₂* → NH* + H₂(g); crystal: diamond; cover of the other sites: H; other atom's group: H; at a surface C atom)", "what_changes": "the face", "here": "(110)"}], "method": {"slab": "The slab has 4 atomic layers, and was built at the bulk's r²SCAN+rVV10 lattice constants. Its lowest layer is held, as is the underside's ending of H. The top's reconstruction and cover were chosen, and weren't tested against others. For this record DFT relaxed all but the 48 held atoms of the slab's 146 (C₉₆H₄₉N), in a periodic cell of 10.06 by 10.67 Å at 90° (1.07 nm²) that is 20 Å high.", "dft": "Plane-wave PAW DFT in our DFT code, with a cutoff of 510 eV (around which the plane waves fade out), a 2×2 mesh of k-points shifted from Γ by 0.5 and 0.5 of a step, Gaussian smearing of 0.02 eV and a dipole correction. Each gas is one molecule in a box, at the same cutoff. Structures were converged on r²SCAN+rVV10's own forces, to 0.03 eV/Å unless a doubt says otherwise, by our optimiser, in which a learned potential only chooses the next point. Each energy is then a single point with a search for lower electronic states, magnetic ones included. The values in HSE06-D3(BJ), rev-vdW-DF2 and RPBE are such single points on r²SCAN+rVV10's structures, and not those methods' own minima or saddles. RPBE has no dispersion term, so can put a state that dispersion binds, as it does a large adsorbed molecule, far too high.", "search": "Paths were searched with the potential PET-MAD (PET-MAD-S 1.6, learned from r²SCAN without spin), with D3(BJ) added. From 2 choices of reacting atoms it relaxed 100 poses with the bonds half made, tried to climb from 6 of them to saddles, and drove the bonds from 10 other starts, and found 6 paths, repeats included. 2 of the lowest paths were then tried in DFT. The record gives one that runs downhill from the gas if there is one, and otherwise the lowest, preferring those without side reactions. Each saddle has a negative curvature in DFT, and was followed down on both sides. A lower path, or another reaction altogether, may exist. Any barrier between the gas and the path's start wasn't searched for in DFT.", "clusters": "A value “on a cluster” is the slab's in HSE06-D3(BJ), plus the named method's less HSE06-D3(BJ)'s on CH6N, which is cut from each structure around the reacting atoms, with H on its 3 cut bonds. A gas is its own cluster. Those runs are our DFT code's, all-electron and scalar-relativistic, with the functionals in x2c-TZVPPall with added diffuse functions, and with no counterpoise correction. CCSD(T) is on restricted Hartree–Fock orbitals, with a frozen core and frozen natural orbitals, in x2c-TZVPPall, and MP2 adds the step to x2c-QZVPPall with diffuse functions, without extrapolating. Whatever the cluster leaves out, such as most of a molecule's binding by dispersion, stays the hybrid's. As a test of the cut, the change from r²SCAN+rVV10 to HSE06-D3(BJ) in the reaction energy differs by 0.03 eV between cluster and slab, or 6% of that value.", "zero_point_terms": "They are harmonic, from the vibrations of 5 atoms at and around the reacting bonds, with all the others held. Each is for r²SCAN+rVV10's own states, and needn't suit a method whose value is between others.", "warnings": "The optimiser's points go through the program's interface for dynamics, which can warn of a trajectory's energy whenever the search jumps to an unrelated structure. A real change of electronic state at a given structure shows against its single point, and is then listed as a doubt."}, "known_errors": ["This sort of step missed our check against measurements. Against 3 measured activation energies for an H atom to take hydrogen from silicon or diamond, with zero-point terms added and the lowest of our mechanisms for each, r²SCAN+rVV10 was off by 0.15 eV on average (131% of their mean size), and too low in each. Most of that error is diamond's, as silicon has almost no barrier.", "In 94 random steps of this kind, a second search with two to four times the tries found a path more than 0.1 eV lower, or one with no barrier, in 6, where barriers averaged 1.0 eV. Six slower ones hadn't ended, and neither search can find a mechanism that wasn't among its routes.", "On our structures, mostly of non-metals, VASP's single points repeated 133 of r²SCAN+rVV10's barriers to 0.008 eV on average (1% of their mean size), and 159 reaction energies to 0.012 eV (1%). A finer k-mesh moved such values by under 0.01 eV on average (under 1%), and by 0.17 eV at most.", "Energies are electronic ones, extrapolated to no smearing, with no zero-point, thermal or entropy terms and no spin–orbit coupling. They hold for this slab and coverage, and the slab's size wasn't varied for this case."], "reacting_bonds": {"site_and_mechanism": "the radical bonds to the H atom", "bonds_to_form": ["H147–H145"], "bonds_to_break": ["N144–H145"]}, "outcome": "One saddle was found on the path.", "values": [{"quantity": "barrier", "definition": "The energy of the saddle less that of the path's start. That minimum lies above the reactants apart in ωB97M-V on a cluster, so there the rise from the gas is larger.", "eV": {"r²SCAN+rVV10": 0.1, "CCSD(T) on a cluster": 0.32, "HSE06-D3(BJ)": 0.18, "rev-vdW-DF2": 0.05, "RPBE": 0.03, "ωB97M-V on a cluster": 0.25}, "agreement": "The slab's 3 methods with dispersion span 0.13 eV.", "zero_point_term_to_add_eV": {"r²SCAN+rVV10": -0.08}}, {"quantity": "saddle's energy from the gas", "definition": "The energy of the saddle less that of the reactants apart. It's negative where the saddle lies below the gas's level.", "eV": {"r²SCAN+rVV10": -0.09, "CCSD(T) on a cluster": 0.33, "HSE06-D3(BJ)": 0.15, "rev-vdW-DF2": -0.21, "RPBE": 0.01, "ωB97M-V on a cluster": 0.31}, "agreement": "The slab's 3 methods with dispersion disagree on the sign, and span 0.36 eV. CCSD(T) on a cluster has the opposite sign to r²SCAN+rVV10. ωB97M-V on a cluster has the opposite sign to r²SCAN+rVV10.", "zero_point_term_to_add_eV": {"r²SCAN+rVV10": -0.04}}, {"quantity": "reverse barrier", "definition": "The energy of the saddle less that of the path's end.", "eV": {"r²SCAN+rVV10": 0.52, "CCSD(T) on a cluster": 0.75, "HSE06-D3(BJ)": 0.54, "rev-vdW-DF2": 0.46, "RPBE": 0.61, "ωB97M-V on a cluster": 0.7}, "agreement": "The slab's 3 methods with dispersion span 0.08 eV, or 15% of r²SCAN+rVV10's value.", "zero_point_term_to_add_eV": {"r²SCAN+rVV10": -0.03}}, {"quantity": "largest rise", "definition": "Each method's own largest rise from one state to a later one, between the reactants and the products, among the states that it calculated. In r²SCAN+rVV10 it's from the path's start to the saddle.", "eV": {"r²SCAN+rVV10": 0.1, "CCSD(T) on a cluster": 0.33, "HSE06-D3(BJ)": 0.18, "rev-vdW-DF2": 0.07, "RPBE": 0.03, "ωB97M-V on a cluster": 0.31}, "agreement": "The slab's 3 methods with dispersion span 0.11 eV.", "zero_point_term_to_add_eV": {"r²SCAN+rVV10": -0.08}}, {"quantity": "adsorption energy", "definition": "The energy of the path's start less that of the reactants apart. It's negative where the gas binds, before it reacts. Only places near the reacting sites were searched.", "eV": {"r²SCAN+rVV10": -0.19, "CCSD(T) on a cluster": 0.01, "HSE06-D3(BJ)": -0.02, "rev-vdW-DF2": -0.26, "RPBE": -0.02, "ωB97M-V on a cluster": 0.06}, "agreement": "The slab's 3 methods with dispersion agree on the sign, and span 0.24 eV, or 126% of r²SCAN+rVV10's value. ωB97M-V on a cluster has the opposite sign to r²SCAN+rVV10.", "zero_point_term_to_add_eV": {"r²SCAN+rVV10": 0.04}}, {"quantity": "reaction energy", "definition": "The energy of the products apart less that of the reactants apart. It's negative where the step releases energy. The surface after was relaxed from this path's end, and may not be in its lowest form.", "eV": {"r²SCAN+rVV10": -0.55, "CCSD(T) on a cluster": -0.36, "HSE06-D3(BJ)": -0.31, "rev-vdW-DF2": -0.61, "RPBE": -0.63, "ωB97M-V on a cluster": -0.33}, "agreement": "The slab's 3 methods with dispersion agree on the sign, and span 0.30 eV, or 55% of r²SCAN+rVV10's value. RPBE, without dispersion, has the same sign as r²SCAN+rVV10.", "zero_point_term_to_add_eV": {"r²SCAN+rVV10": -0.09}}, {"quantity": "reaction energy before anything leaves", "definition": "The energy of the path's end less that of the reactants apart.", "eV": {"r²SCAN+rVV10": -0.61, "CCSD(T) on a cluster": -0.42, "HSE06-D3(BJ)": -0.39, "rev-vdW-DF2": -0.67, "RPBE": -0.6, "ωB97M-V on a cluster": -0.4}, "agreement": "The slab's 3 methods with dispersion agree on the sign, and span 0.28 eV, or 46% of r²SCAN+rVV10's value. RPBE, without dispersion, has the same sign as r²SCAN+rVV10.", "zero_point_term_to_add_eV": {"r²SCAN+rVV10": -0.01}}, {"quantity": "desorption energy of what leaves", "definition": "The energy of the products apart less that of the path's end. It includes the surface's relaxation afterwards, and no barrier to it was searched for.", "eV": {"r²SCAN+rVV10": 0.06, "CCSD(T) on a cluster": 0.06, "HSE06-D3(BJ)": 0.07, "rev-vdW-DF2": 0.07, "RPBE": -0.02, "ωB97M-V on a cluster": 0.07}, "agreement": "The slab's 3 methods with dispersion agree on the sign, and span 0.01 eV.", "zero_point_term_to_add_eV": {"r²SCAN+rVV10": -0.08}}], "rate_constants": {"about": "log₁₀ of rates in s⁻¹ over one saddle at one site, by harmonic transition-state theory. Each takes its method's energies, and r²SCAN+rVV10's quantum vibrations of the atoms that the zero-point terms cover, with those under 50 cm⁻¹ raised to that. The spread is that of the methods with dispersion. It isn't the whole error, since tunnelling, other paths, anharmonic motion and the other atoms' entropy are left out. None is given where a barrier is too low for the theory, or from a molecule that the method binds by under 3kT. They haven't been checked against measurements, and aren't rates of growth or etching.", "tables": [{"of": "From the gas over the saddle. It's for a free site and an ideal gas at 1 Torr, and holds while adsorbed molecules mostly desorb again. None is given where they would mostly fill the site.", "rates": [{"celsius": 700, "log10_per_second": {"r²SCAN+rVV10": 5.2, "CCSD(T) on a cluster": 3.1, "HSE06-D3(BJ)": 4.0, "rev-vdW-DF2": null, "RPBE": 4.7, "ωB97M-V on a cluster": 3.2}}, {"celsius": 900, "log10_per_second": {"r²SCAN+rVV10": 5.1, "CCSD(T) on a cluster": 3.3, "HSE06-D3(BJ)": 4.1, "rev-vdW-DF2": null, "RPBE": 4.7, "ωB97M-V on a cluster": 3.4}}, {"celsius": 1100, "log10_per_second": {"r²SCAN+rVV10": 5.0, "CCSD(T) on a cluster": 3.5, "HSE06-D3(BJ)": 4.1, "rev-vdW-DF2": 5.5, "RPBE": 4.7, "ωB97M-V on a cluster": 3.6}, "spread_in_decades": 2.0}]}]}, "states": {"about": "All of these are r²SCAN+rVV10's, unless a key names another method. An atom's number is its place in the cell, and a bonded neighbour is any atom within about 1.3 times the sum of the covalent radii, which at a saddle can be a mere contact. Energies count from the surface before the step, with any arriving gas far away. An imaginary wavenumber is from DFT's curvature along a direction that the optimiser's model gave, so its size is a lower limit. Stiff vibrations are the harmonic ones above 1300 cm⁻¹, of the atoms around the reacting bonds alone. Atoms' moments are Hirshfeld's. A slab's gap and edges are those of the whole thin slab at its k-points, surface states and underside included, so they aren't the material's own. Those points omit Γ, so they can overstate even the slab's gap, and serve only to compare states. Where a molecule has no bound empty level, its LUMO is a state of its box. The dipole is the whole cell's, and is positive where its positive end is on top.", "in_order": [{"state": "the surface before the step", "is": "a minimum", "lengths_Å": {"N144–H145": 1.01}, "stiff_vibrations_per_cm": [1648, 3463, 3540], "bonded_neighbours_Å": {"N144": "H145 1.01, H146 1.01, C11 1.50", "H145": "N144 1.01"}, "bader_charges_e": {"N144": -1.02, "H145": 0.34}, "gap_eV": {"r²SCAN+rVV10": 3.32, "HSE06-D3(BJ)": 3.8}, "band_edges_from_the_vacuum_eV": {"r²SCAN+rVV10": {"highest_filled": -3.95, "lowest_empty": -0.63}, "HSE06-D3(BJ)": {"highest_filled": -4.44, "lowest_empty": -0.64}}, "dipole_e_Å": 0.01}, {"state": "the arriving gas", "is": "an atom of H", "bonded_neighbours_Å": {"H147": "none"}, "bader_charges_e": {"H147": 0.0}, "moments_muB": {"molecule": 1.0, "H147": 1.0}}, {"state": "the path's start", "is": "a minimum", "energy_eV": -0.19, "lengths_Å": {"H147–H145": 1.61, "N144–H145": 1.03}, "stiff_vibrations_per_cm": [1621, 3140, 3505], "bonded_neighbours_Å": {"N144": "H146 1.01, H145 1.03, C11 1.48", "H145": "N144 1.03", "H147": "none"}, "bader_charges_e": {"N144": -1.0, "H145": 0.34, "H147": -0.1}, "moments_muB": {"cell": 1.0, "H147": 0.68, "N144": 0.12}, "gap_eV": {"r²SCAN+rVV10": 0.97, "HSE06-D3(BJ)": 1.75}, "dipole_e_Å": -0.16}, {"state": "the saddle", "is": "a saddle", "energy_eV": -0.09, "lengths_Å": {"H147–H145": 0.99, "N144–H145": 1.23}, "angles_deg": {"N144–H145–H147": 163}, "imaginary_wavenumber_per_cm": 1236, "stiff_vibrations_per_cm": [1476, 1542, 3437], "bonded_neighbours_Å": {"N144": "H146 1.02, H145 1.23, C11 1.47", "H145": "H147 0.99, N144 1.23", "H147": "H145 0.99"}, "bader_charges_e": {"N144": -0.9, "H145": 0.26, "H147": -0.18}, "moments_muB": {"cell": 1.0, "N144": 0.36, "H147": 0.34}, "gap_eV": {"r²SCAN+rVV10": 1.06, "HSE06-D3(BJ)": 1.81}, "dipole_e_Å": -0.28}, {"state": "the path's end", "is": "a minimum", "energy_eV": -0.61, "lengths_Å": {"H147–H145": 0.75, "N144–H145": 2.58}, "stiff_vibrations_per_cm": [3380, 4341], "bonded_neighbours_Å": {"N144": "H146 1.02, C11 1.45", "H145": "H147 0.75", "H147": "H145 0.75"}, "bader_charges_e": {"N144": -0.8, "H145": 0.02, "H147": -0.03}, "moments_muB": {"cell": 1.0, "N144": 0.67}, "gap_eV": {"r²SCAN+rVV10": 1.4, "HSE06-D3(BJ)": 2.29}, "dipole_e_Å": -0.2}, {"state": "the surface after the step", "is": "a minimum", "stiff_vibrations_per_cm": [3380], "bonded_neighbours_Å": {"N144": "H146 1.02, C11 1.45"}, "bader_charges_e": {"N144": -0.79}, "moments_muB": {"cell": 1.0, "N144": 0.69}, "gap_eV": {"r²SCAN+rVV10": 1.44, "HSE06-D3(BJ)": 2.33}, "band_edges_from_the_vacuum_eV": {"r²SCAN+rVV10": {"highest_filled": -4.26, "lowest_empty": -2.82}, "HSE06-D3(BJ)": {"highest_filled": -4.73, "lowest_empty": -2.4}}, "dipole_e_Å": -0.18}, {"state": "the leaving gas", "is": "a molecule of H₂", "lengths_Å": {"H147–H145": 0.74}, "stiff_vibrations_per_cm": [4429], "bonded_neighbours_Å": {"H145": "H147 0.74", "H147": "H145 0.74"}, "bader_charges_e": {"H145": 0.0, "H147": 0.0}, "homo_lumo_gap_eV": {"r²SCAN+rVV10": 10.91, "HSE06-D3(BJ)": 11.49}}]}, "structures": {"about": "Positions in Å of the reacting groups and the atoms that hold them, with the vacuum along +z. The slab is periodic in its plane, so two bonded atoms may be printed a cell apart. The minima and saddles are r²SCAN+rVV10's.", "the path's start": "C11 5.03 3.50 10.70; N144 4.98 4.10 12.06; H145 4.49 3.42 12.67; H146 5.91 4.18 12.45; H147 4.66 2.00 13.40", "the saddle": "C11 5.03 3.50 10.71; N144 4.95 4.10 12.05; H145 4.64 3.20 12.81; H146 5.90 4.26 12.39; H147 4.65 2.37 13.35", "the path's end": "C11 5.03 3.52 10.69; N144 4.95 4.12 12.01; H145 4.51 2.26 13.75; H146 5.88 4.06 12.44; H147 4.59 1.65 14.17"}, "run_times": ["relaxations with the learned potential PET-MAD and D3(BJ) (146 atoms): 40 s on 8 vCPUs (Intel Xeon).", "search for the step's paths with the learned potential PET-MAD and D3(BJ) (147 atoms): 2,295 s on 16 vCPUs (Intel Xeon).", "r²SCAN+rVV10 relaxation in our DFT code, with the learned potential PET-MAD choosing the steps, 4 runs (145 to 147 atoms): 57 to 246 s each on 16 vCPUs (AMD EPYC, Intel Xeon).", "r²SCAN+rVV10 single point in our DFT code, with a search for lower electronic states, 7 runs (145 to 147 atoms): 90 to 335 s each on 16 vCPUs (AMD EPYC 9755, Intel Xeon, Intel Xeon Platinum 8488C).", "r²SCAN+rVV10 relaxation of a molecule in our DFT code, with the learned potential PET-MAD choosing the steps, 2 runs (1 to 2 atoms): 16 to 35 s each on 8 vCPUs (AMD EPYC, Intel Xeon).", "r²SCAN+rVV10 single point of a molecule in our DFT code, with a search for lower electronic states, 2 runs (1 to 2 atoms): 27 to 34 s each on 8 vCPUs (AMD EPYC, AMD EPYC 9755).", "r²SCAN+rVV10 search for saddles and their ends in our DFT code, with the learned potential PET-MAD choosing the steps (147 atoms): 2,047 s on 16 vCPUs (Intel Xeon).", "rev-vdW-DF2 single point of a molecule in our DFT code, with a search for lower electronic states, 2 runs (1 to 2 atoms): 10 to 14 s each on 8 vCPUs (AMD EPYC, AMD EPYC 9755).", "RPBE single point of a molecule in our DFT code, with a search for lower electronic states, 2 runs (1 to 2 atoms): 7 to 8 s each on 8 vCPUs (AMD EPYC, Intel Xeon).", "HSE06-D3(BJ) single point of a molecule in our DFT code, with a search for lower electronic states, 2 runs (1 to 2 atoms): 8 to 12 s each on 8 vCPUs (AMD EPYC, AMD EPYC 9755).", "rev-vdW-DF2 single point in our DFT code, with a search for lower electronic states (146 atoms): 92 s on 16 vCPUs (Intel Xeon).", "RPBE single point in our DFT code, with a search for lower electronic states (146 atoms): 74 s on 16 vCPUs (Intel Xeon).", "HSE06-D3(BJ) single point in our DFT code, with a search for lower electronic states (146 atoms): 16 s on one H100.", "rev-vdW-DF2 single points on 4 structures in our DFT code, with a search for lower electronic states (147 atoms): 414 s on 16 vCPUs (AMD EPYC 9755).", "RPBE single points on 4 structures in our DFT code, with a search for lower electronic states (147 atoms): 333 s on 16 vCPUs (Intel Xeon 6975P-C).", "HSE06-D3(BJ) single points on 4 structures in our DFT code, with a search for lower electronic states (147 atoms): 65 s on one H100.", "r²SCAN+rVV10 force constants by finite differences in our DFT code, 5 runs (145 to 147 atoms): 273 to 638 s each on 16 vCPUs (Intel Xeon 6975P-C).", "r²SCAN+rVV10 force constants by finite differences in our DFT code, 2 runs (1 to 2 atoms): 24 to 26 s each on 8 vCPUs (AMD EPYC, Intel Xeon).", "single points of a molecule or a capped cluster in HSE06-D3(BJ), ωB97M-V, r²SCAN+rVV10, in a triple-zeta basis, in our DFT code, 7 runs (1 to 8 atoms): 3 to 19 s each on 8 vCPUs (AMD EPYC, AMD EPYC 9755, Intel Xeon).", "CCSD(T) of a molecule or a capped cluster in a triple-zeta basis, with MP2 in a quadruple-zeta one, in our DFT code, 7 runs (1 to 8 atoms): 2 to 18 s each on 8 vCPUs (AMD EPYC, AMD EPYC 9755, Intel Xeon)."]}